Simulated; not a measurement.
{"formula": "La2Ni3AgSn4", "space_group": "P-4m2", "property": "plasma frequency and Fermi velocity", "method": {"name": "r²SCAN", "program": "The DFT code and BoltzTraP2 26.3.1", "known_error": "In our tests on 28 metals, its plasma frequencies missed the measured ones by 13% in the median and were mostly too high, most of all in the magnets Fe and FeSn, at 1.7 and 2.6 times the measured."}, "notes": ["BoltzTraP2 interpolated the bands from 654 irreducible k-points. The sums over the Fermi surface are at 300 K, without spin–orbit coupling. The plasma frequency is Drude's, unscreened. All electrons are taken to have one mean free path λ, which isn't calculated. Correlations that make electrons heavier are left out."], "values": {"plasma_frequency_eV": 4.39, "rms_fermi_velocity_1e5_m_per_s": 5.69, "resistivity_times_mean_free_path_1e-16_ohm_m2": 15.0, "lowest_plasma_frequency_eV": 3.79, "highest_plasma_frequency_eV": 4.65, "resistivity_times_mean_free_path_along_best_axis_1e-16_ohm_m2": 13.1, "resistivity_times_mean_free_path_along_worst_axis_1e-16_ohm_m2": 21.1}, "structure": {"cell": {"a": 4.504, "c": 10.467}, "sites": [["La", "2g", 0, 0.5, 0.2492], ["Ni", "1a", 0, 0, 0], ["Ni", "2g", 0, 0.5, 0.6199], ["Ag", "1b", 0.5, 0.5, 0], ["Sn", "1c", 0.5, 0.5, 0.5], ["Sn", "1d", 0, 0, 0.5], ["Sn", "2g", 0, 0.5, 0.8604]], "relaxed_in": "r²SCAN", "starting_structure": "a calculated one from the Alexandria database"}, "ground_state": {"method": "r²SCAN", "program": "dft", "energy_above_hull_meV_per_atom": 34, "magnetic_order": "none"}, "notes_on_the_results": {"notes": ["The plasma frequency is 4.65 eV in the ab plane and 3.79 along c, with a root mean square of 4.39. On their own k-mesh, these sums have 0.48 states per eV and atom at the Fermi level.", "The resistivity times λ is 13.1 × 10⁻¹⁶ Ω m² in the ab plane and 21.1 along c, with a harmonic mean of 15.0."]}, "run_times": {"this_property": ["r²SCAN single point with band energies (10 atoms, 216 k-points, bands at 50 k-points): 30 s on 4 vCPUs (AMD EPYC).", "r²SCAN single point with band energies, 6 runs (10 atoms, 216 k-points): from 15 s (bands at 105 k-points) to 47 s (bands at 320 k-points) on 16 vCPUs (AMD EPYC), summing to 3.2 min.", "BoltzTraP2, band interpolation and Boltzmann transport, 4 runs (10 atoms, 6 bands): from 4 s (105 irreducible k-points) to 7 s (654 irreducible k-points) on 4 vCPUs (AMD EPYC), summing to 22 s.", "Together these used 55 vCPU-minutes."]}}